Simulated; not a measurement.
{"formula": "LiCaN", "space_group": "Pnma", "property": "phonon spectrum", "method": {"name": "harmonic phonons by finite displacements in r²SCAN", "program": "The DFT code for the forces and phonopy 4.13 for the interpolation, with our own scripts for the force constants and sums", "known_error": "In our tests of r²SCAN on insulators without moments, the highest optical frequency at Γ, without any longitudinal shift, was typically 1.3% from the measured one (91 crystals) and the entropy at 298 K 1.2% (62), with nine in ten within about 6 and 4%, but one soft polar mode was 30% too low."}, "notes": ["The force constants are from frozen waves at 9 distinct wavevectors, on a superlattice that is at least 13 Å across.", "The LO–TO splitting is from Born charges and ε∞ found by perturbation theory with r²SCAN.", "The sums over the modes are given whether or not the crystal survives to each temperature, and leave out anharmonicity and thermal expansion.", "An instability between the calculated wavevectors could be missed, as could a weak one to a uniform strain.", "The Debye temperature is that of a Debye spectrum with the same mean frequency, and can lie far from the usual one, which rests on the sound waves.", "The dispersion's lines are in the reciprocal axes of the conventional cell, and run from Γ up to the wave that doubles the primitive cell. A point with * is interpolated, which is least sure for the lowest branches, and can make a real mode imaginary. At ζ = 0 the longitudinal modes have their shift for that direction.", "Wavevectors q are in the reciprocal axes of the conventional cell.", "The remaining notes are on the crystal's structure and ground state.", "The gap in r²SCAN is typically 20 to 30% too narrow, by our tests."], "values": {"has_imaginary_modes": false, "highest_frequency_cm-1": 640, "optical_frequencies_at_gamma_cm-1": [131, 160, 164, 166, 191, 198, 198, 208, 223, 241, 250, 271, 277, 312, 330, 330, 335, 340, 341, 372, 403, 418, 425, 440, 450, 477, 488, 517, 527, 533, 551, 627, 627], "frequencies_at_zone_boundary_cm-1": {"q = (1/2, 0, 0)": [79, 79, 86, 86, 137, 137, 188, 188, 206, 206, 210, 210, 226, 226, 291, 291, 330, 330, 335, 335, 336, 336, 422, 422, 426, 426, 435, 435, 502, 502, 531, 531, 559, 559, 627, 627], "q = (0, 0, 1/2)": [120, 120, 120, 120, 158, 158, 160, 160, 185, 185, 225, 225, 247, 247, 256, 256, 319, 319, 334, 334, 339, 339, 376, 376, 422, 422, 452, 452, 499, 499, 528, 528, 578, 578, 626, 626], "q = (1/2, 0, 1/2)": [127, 127, 127, 127, 152, 152, 156, 156, 220, 220, 222, 222, 227, 227, 270, 270, 285, 285, 339, 339, 351, 351, 372, 372, 422, 422, 476, 476, 477, 477, 528, 528, 577, 577, 626, 626], "q = (0, 1/2, 1/2)": [161, 161, 175, 175, 204, 204, 210, 210, 216, 216, 263, 263, 303, 303, 309, 309, 330, 330, 336, 336, 385, 385, 387, 387, 403, 403, 409, 409, 453, 453, 486, 486, 606, 606, 608, 608], "q = (1/2, 1/2, 0)": [166, 166, 166, 166, 192, 192, 192, 192, 249, 249, 249, 249, 309, 309, 309, 309, 347, 347, 347, 347, 369, 369, 369, 369, 413, 413, 413, 413, 474, 474, 474, 474, 611, 611, 611, 611], "q = (0, 1/2, 0)": [173, 173, 182, 182, 188, 188, 192, 192, 231, 231, 236, 236, 313, 313, 322, 322, 324, 324, 357, 357, 362, 362, 379, 379, 401, 401, 426, 426, 471, 471, 475, 475, 607, 607, 614, 614], "q = (1/2, 1/2, 1/2)": [178, 178, 178, 178, 185, 185, 185, 185, 252, 252, 252, 252, 307, 307, 307, 307, 339, 339, 339, 339, 391, 391, 391, 391, 396, 396, 396, 396, 471, 471, 471, 471, 607, 607, 607, 607]}, "dispersion_cm-1": {"(ζ, 0, 0)": {"ζ = 0": [0, 0, 0, 131, 162, 164, 166, 191, 198, 198, 208, 223, 241, 250, 271, 277, 312, 330, 335, 340, 341, 372, 382, 403, 418, 425, 440, 477, 488, 515, 527, 533, 551, 563, 627, 627], "ζ = 1/4*": [40, 43, 71, 113, 128, 177, 184, 189, 195, 197, 214, 219, 227, 237, 276, 302, 306, 332, 334, 334, 339, 358, 400, 414, 419, 424, 436, 463, 494, 511, 529, 532, 554, 562, 627, 627], "ζ = 1/2": [79, 79, 86, 86, 137, 137, 188, 188, 206, 206, 210, 210, 226, 226, 291, 291, 330, 330, 335, 335, 336, 336, 422, 422, 426, 426, 435, 435, 502, 502, 531, 531, 559, 559, 627, 627]}, "(0, ζ, 0)": {"ζ = 0": [0, 0, 0, 131, 160, 164, 166, 191, 198, 198, 208, 223, 250, 271, 275, 277, 312, 330, 330, 335, 340, 341, 372, 403, 418, 440, 450, 477, 488, 517, 527, 533, 551, 580, 627, 627], "ζ = 1/4*": [97, 102, 157, 170, 170, 171, 173, 208, 214, 222, 225, 241, 277, 278, 297, 319, 320, 326, 329, 336, 354, 375, 385, 392, 399, 421, 431, 463, 477, 486, 504, 504, 564, 597, 627, 636], "ζ = 1/2": [173, 173, 182, 182, 188, 188, 192, 192, 231, 231, 236, 236, 313, 313, 322, 322, 324, 324, 357, 357, 362, 362, 379, 379, 401, 401, 426, 426, 471, 471, 475, 475, 607, 607, 614, 614]}, "(0, 0, ζ)": {"ζ = 0": [0, 0, 0, 131, 160, 164, 166, 191, 198, 199, 208, 223, 241, 250, 271, 281, 312, 330, 330, 340, 341, 372, 403, 418, 420, 425, 440, 450, 477, 517, 527, 533, 545, 591, 627, 627], "ζ = 1/4*": [65, 65, 107, 137, 153, 159, 164, 171, 178, 208, 216, 216, 235, 262, 269, 271, 313, 322, 332, 337, 343, 361, 374, 415, 422, 422, 444, 445, 470, 523, 528, 536, 556, 587, 626, 627], "ζ = 1/2": [120, 120, 120, 120, 158, 158, 160, 160, 185, 185, 225, 225, 247, 247, 256, 256, 319, 319, 334, 334, 339, 339, 376, 376, 422, 422, 452, 452, 499, 499, 528, 528, 578, 578, 626, 626]}}, "density_of_states": {"bin_width_cm-1": 40, "percent_of_modes": [0, 1, 2, 6, 13, 10, 6, 9, 13, 8, 8, 7, 4, 4, 3, 6, 0]}, "mean_frequency_cm-1": 339, "mean_frequency_by_element_cm-1": {"Li": 433, "Ca": 218, "N": 368}, "debye_temperature_of_the_mean_frequency_K": 651, "widest_gap_cm-1": 0, "zero_point_energy_meV_per_atom": 63.1, "vibrational_free_energy_meV_per_atom": {"50 K": 63, "100 K": 62, "200 K": 55, "298 K": 40, "600 K": -43, "1000 K": -209}, "vibrational_entropy_J_per_K_mol_atoms": {"50 K": 0.5, "100 K": 3.2, "200 K": 11.0, "298 K": 18.1, "600 K": 33.4, "1000 K": 45.7}, "isochoric_heat_capacity_J_per_K_mol_atoms": {"50 K": 1.6, "100 K": 7.0, "200 K": 15.6, "298 K": 19.7, "600 K": 23.4, "1000 K": 24.4}, "isochoric_specific_heat_at_298_K_J_per_g_K": 0.968, "mean_on_site_force_constant_N_per_m": {"Li": 85, "Ca": 129, "N": 121}, "rms_displacement_along_one_axis_at_298_K_Å": {"Li": 0.108, "Ca": 0.08, "N": 0.086}, "rms_displacement_along_one_axis_at_0_K_Å": {"Li": 0.081, "Ca": 0.047, "N": 0.061}, "rms_displacement_by_axis_at_298_K_Å": {"Li": {"a": 0.119, "b": 0.098, "c": 0.105}, "Ca": {"a": 0.078, "b": 0.082, "c": 0.082}, "N": {"a": 0.09, "b": 0.083, "c": 0.086}}}, "structure": {"cell": {"a": 8.453, "b": 3.643, "c": 5.507}, "sites": [["Li", "4c", 0.047, 0.25, 0.074], ["Ca", "4c", 0.156, 0.25, 0.5255], ["N", "4c", 0.4075, 0.25, 0.7393]], "relaxed_in": "r²SCAN", "starting_structure": "a calculated one from the Materials Project"}, "ground_state": {"method": "r²SCAN", "program": "dft", "energy_above_hull_meV_per_atom": 0, "magnetic_order": "none"}, "notes_on_the_results": {"notes": ["The optical frequencies at Γ are without the shift of the longitudinal modes, which takes none above the highest.", "The zone's boundary is listed only where a wave doubles the cell. The softest mode there has 66% of its kinetic energy on Ca, 24% on N and 10% on Li, and moves the atoms mostly along b.", "The spectrum has no gap wider than 6 cm⁻¹."]}, "run_times": {"this_property": ["r²SCAN single point, 32 runs: from 20 s (12 atoms, 192 k-points) to 2.7 min (48 atoms, 48 k-points) on 4 vCPUs, summing to 28 min.", "r²SCAN single point, 30 runs: from 7 s (12 atoms, 192 k-points) to 43 s (48 atoms, 48 k-points) on 16 vCPUs, summing to 9.4 min.", "r²SCAN single point, 7 runs: from 3 s (24 atoms, 96 k-points) to 4 s (48 atoms, 48 k-points) on one H100 GPU, summing to 23 s.", "r²SCAN DFPT permittivity and Born charges with their ground state (12 atoms, 96 k-points, further k-points of its own for the field's response): 75 s on 4 vCPUs (Intel Xeon Platinum 8259CL).", "phonopy, phonon spectrum and thermal properties from given force constants (12 atoms): 5 s on 4 vCPUs (Intel Xeon).", "phonopy, phonon density of states from given force constants (12 atoms): 3 s on 4 vCPUs (Intel Xeon).", "phonopy, phonon dispersion from given force constants (12 atoms): 2 s on 4 vCPUs (AMD EPYC).", "Together these used 4.5 vCPU-hours and 23 s of an H100."]}}